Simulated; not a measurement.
{"formula": "Ca2Mg5Si8O22(OH)2", "space_group": "C2/m", "property": "relaxed structure and ground state", "method": {"name": "BLYP", "program": "dft", "in_general": "The crystal is relaxed with density functional theory in a plane-wave PAW code, using BLYP, a GGA functional, with spin. DFT starts from a learned potential's guess (PET-MAD or PET-OMat) where that lies near the starting structure, and from the starting structure too where the guess goes far. A few collinear magnetic orders are tried wherever a moment survives, and the relaxation keeps the starting symmetry unless such an order lowers it. All this is at 0 K, for perfectly ordered crystals, without zero-point energy, spin–orbit coupling, a Hubbard U or long-range dispersion forces."}, "structure": {"cell": {"a": 10.095, "b": 18.354, "c": 5.383, "beta": 103.97}, "sites": [["Ca", "4g", 0, 0.2779, 0], ["Mg", "2c", 0, 0, 0.5], ["Mg", "4g", 0, 0.0884, 0], ["Mg", "4h", 0, 0.1786, 0.5], ["H", "4i", 0.2044, 0, 0.2607], ["Si", "8j", 0.2137, 0.3292, 0.7015], ["Si", "8j", 0.2251, 0.4158, 0.2105], ["O", "4i", 0.1059, 0, 0.2128], ["O", "4i", 0.3291, 0, 0.7909], ["O", "8j", 0.1093, 0.0871, 0.7159], ["O", "8j", 0.1192, 0.173, 0.2222], ["O", "8j", 0.1314, 0.2544, 0.7049], ["O", "8j", 0.1599, 0.3686, 0.4136], ["O", "8j", 0.1613, 0.3799, 0.9244]], "relaxed_in": "BLYP", "starting_structure": "a measured one from the Crystallography Open Database", "before_relaxation": {"space_group": "C2/m", "cell": {"a": 9.836, "b": 18.045, "c": 5.275, "beta": 104.75}, "sites": [["Ca", "4g", 0, 0.278, 0], ["Mg", "2c", 0, 0, 0.5], ["Mg", "4g", 0, 0.0878, 0], ["Mg", "4h", 0, 0.1765, 0.5], ["H", "4i", 0.196, 0, 0.264], ["Si", "8j", 0.2116, 0.3289, 0.6953], ["Si", "8j", 0.2194, 0.4161, 0.2028], ["O", "4i", 0.1085, 0, 0.2155], ["O", "4i", 0.3377, 0, 0.7928], ["O", "8j", 0.1119, 0.0857, 0.718], ["O", "8j", 0.1187, 0.1709, 0.2244], ["O", "8j", 0.1351, 0.2519, 0.7069], ["O", "8j", 0.1534, 0.3656, 0.3995], ["O", "8j", 0.156, 0.3812, 0.9109]]}}, "values": {"volume_Å3_per_atom": 11.8, "density_g_per_cm3": 2.79, "formation_energy_eV_per_atom": -2.846, "band_gap_eV": 4.88, "least_direct_gap_eV": 4.88, "magnetic_order": "none"}, "measured": ["Measured at an unlisted temperature: a = 9.836 Å, b = 18.045 Å, c = 5.275 Å and β = 104.75° (Merli et al., American Mineralogist 85, 532, 2000; COD 9002334). The relaxed volume is 6.9% larger. In the measured cell, the relaxed fractional coordinates put every atom within 0.11 Å of its measured place."], "notes_on_the_results": {"notes": ["Relaxed Ca₂Mg₅Si₈O₂₂(OH)₂: space group C2/m, 41 atoms in the primitive cell, 11.80 Å³ per atom, 2.79 g/cm³", "Neighbours: Ca has 8 O (6 at 2.34 to 2.58 and 2 at 2.93 Å). Mg1, Mg2 and Mg3 have 6 O at 2.05 to 2.18 Å [MgO₆ octahedron, angles 79 to 98°]. H has 1 O at 0.97 Å, and faces 1 O at 2.83 Å (O–H···O 117°, beyond van der Waals contact). Si1 and Si2 have 4 O at 1.61 to 1.70 Å [SiO₄ tetrahedron, angles 102 to 119°]. O1 has 1 H at 0.97 Å and 3 Mg (1 at 2.08 and 2 at 2.12 Å). O2 has 2 Si at 1.64 Å (141° apart). O3 has 1 Si at 1.62 Å and 3 Mg (1 at 2.09, 1 at 2.12 and 1 at 2.18 Å). O4 has 1 Si at 1.64 Å, 2 Mg at 2.14 Å and 1 Ca at 2.43 Å. O5 has 1 Si at 1.61 Å, 1 Mg at 2.05 Å and 1 Ca at 2.34 Å. O6 has 2 Si at 1.65 and 1.68 Å (138° apart) and 1 Ca at 2.93 Å. O7 has 2 Si at 1.66 and 1.70 Å (139° apart) and 1 Ca at 2.58 Å. The shortest Si–Si distance is 3.09 Å, Ca–Si 3.13 Å, Mg–Mg 3.14 Å, Mg–Si 3.23 Å and Ca–Mg 3.25 Å.", "Formation energy: −2.846 eV per atom, from fcc Ca (space group Fm-3m), hcp Mg (space group P6_3/mmc), H₂ molecules, Si (space group Fd-3m) and O₂ molecules.", "Magnetism: no moments survive from a start with parallel spins.", "Band gap (BLYP): 4.88 eV, direct, at Γ."]}, "run_times": {"this_calculation": ["The learned potential PET-MAD, first guess at the structure, which DFT may not use (41 atoms): 13 s on 4 vCPUs (AMD EPYC).", "BLYP single point, 2 runs (41 atoms): 7 s (24 k-points, spin-polarised) and 15 s (90 k-points) on 16 vCPUs.", "BLYP relaxation (41 atoms, 24 k-points, 7 steps): 11 s on 16 vCPUs (Intel Xeon).", "BLYP single point with band energies (41 atoms, 20 k-points, bands at 56 k-points): 13 s on 16 vCPUs (AMD EPYC).", "BLYP single point with band energies (41 atoms, 20 k-points, bands at 6 k-points): 38 s on 4 vCPUs (Intel Xeon).", "Together these used 16 vCPU-minutes."]}}